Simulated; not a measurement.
{"formula": "Cr5O8", "space_group": "C2/m", "property": "orbital make-up of the electronic states", "method": {"name": "r²SCAN+U (U = 1 eV on Cr), with Löwdin's projections of the states", "program": "our DFT code", "known_error": "In our tests on eleven compounds of Cr to Ni, VASP's U, which acts on other orbitals than our DFT code's, gave the d states 1 to 9 points more of the valence edge, in one made the lowest empty state another band's, and moved the d states' centre up by up to 0.4 eV and the anion's p down by up to 0.6 in the five where those were compared, while another choice of orbitals often changes a share by 10 to 60% of itself."}, "notes": ["Our DFT code projects the states on free atoms' orbitals, made orthogonal by Löwdin's method, and our own script averages over energy, so counts and shares are approximate.", "A shell's centre is the mean energy of the middle 80% of its filled states, over all its element's atoms, and its marks are the means around their 10% and 90% points. Its count includes its share of the bonds, so a formally empty shell has one too.", "What a shell has below the lowest energy that is counted, as in the 2s bands of N, O and F, is left out, so its count can be short.", "Energies are from the Fermi level, and states are counted down to −12 eV. A shell may have gaps between its marks, so its centre is a mean and needn't be a level. Weight in a distant band can pull a mark far out, and the centre too.", "The U lowers the filled states of the shell that it acts on and raises the empty ones, so these figures depend on its size.", "Densities of states are of both spins, and are converged to about 5%, except beside narrow peaks and in dips. Those at the Fermi level are averaged over about 0.1 eV, so beside a steep edge they take in its tail.", "The rest of the states lies in shells that aren't named, such as most elements' outer s, or in no orbital, as between the atoms. Most metals' empty p shells aren't projected on, so their neighbours' counts and shares take in part of that weight.", "The remaining notes are on the crystal's structure and ground state.", "r²SCAN+U can choose the wrong magnetic order, or give one to a crystal that really has none."], "caution": "The crystal's structure or ground state is in some doubt; see the notes after the results.", "structure": {"cell": {"a": 9.177, "b": 5.837, "c": 4.773, "beta": 89.57}, "sites": [["Cr", "2a", 0, 0, 0], ["Cr", "4h", 0, 0.2522, 0.5], ["Cr", "4i", 0.2769, 0, 0.9871], ["O", "4i", 0.1163, 0, 0.3294], ["O", "4i", 0.3983, 0, 0.6741], ["O", "8j", 0.1323, 0.2323, 0.8375]], "relaxed_in": "r²SCAN+U (U = 1 eV on Cr)", "starting_structure": "a guess, made by putting other elements into another crystal's structure, and relaxing or resizing it with learned potentials"}, "values": {"filled_shells": {"Cr 3d": {"electrons_per_atom": 4.1, "centre_eV": -3.04, "lower_mark_eV": -6.1, "upper_mark_eV": -0.8}, "O 2p": {"electrons_per_atom": 5.0, "centre_eV": -4.21, "lower_mark_eV": -6.3, "upper_mark_eV": -1.7}}, "states_at_the_fermi_level_per_eV_per_atom": 0.42, "mean_states_per_eV_per_atom_in_ranges_from_the_fermi_level": {"−1.5 to 0 eV": 0.54, "−0.3 to 0 eV": 0.26, "0 to 0.3 eV": 0.26, "0 to 1.5 eV": 0.051}, "shares_at_the_fermi_level_percent": {"O 2p": 48, "Cr 3d": 47, "the rest": 5}, "states_at_the_fermi_level_per_eV_per_atom_of_its_element": {"Cr 3d": 0.52, "O 2p": 0.33}}, "ground_state": {"method": "r²SCAN+U", "program": "our DFT code", "energy_above_hull_meV_per_atom": 80, "magnetic_order": "ferrimagnetic"}, "notes_on_the_results": {"notes": ["Within 1.5 eV of the Fermi level the density of states, per eV and atom and averaged over about 0.1 eV, is highest (1.01) at −0.80 eV. It stays above half of that from −1.68 to −0.63 eV, which reaches beyond those 1.5 eV. Unaveraged, it is under 0.002, as in a gap or a very light band, from about +0.27 to +1.62 eV.", "The remaining notes are on the crystal's structure and ground state.", "The crystal's relaxation moved far from the starting structure.", "The electrons with a U may settle in several states, and this is the lowest that a search found in this cell.", "The crystal comes out as a metal with its U, which suits insulators: a U favours moments, and an order of charges or orbitals that would open a gap can be missed."]}, "run_times": {"this_property": ["Our DFT code, r²SCAN+U single point with density of states (13 atoms, 392 k-points, 2,366-point k-mesh for the density of states, spin-polarised): 87 s on 16 vCPUs (AMD EPYC)."]}}